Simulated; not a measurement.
{"formula": "Sr5Al2Sb6", "space_group": "Pnma", "property": "band gap", "method": {"name": "HSE06, without phonons or spin–orbit coupling, but for the values that name the coupling", "program": "dft", "known_error": "In our tests on 150 semiconductors to which it gave 1 to 4 eV, HSE06 missed the measured gap by 0.3 eV on average, and was up to about 1 eV too narrow in ionic ones."}, "notes": ["HSE06's band edges were sought on its k-mesh, at points where the ground state's bands lie at or near their edges, and where its own levels pointed to a narrower gap. So a place that symmetry doesn't fix is usually taken from those bands, and is only rough.", "The change that spin–orbit coupling makes to the gap is from HSE06 made self-consistent with it.", "In our tests on 16 gaps under 4 eV, HSE06 with the coupling was 0.2 eV narrower than measured on average, and it can be 1 eV narrower in an ionic crystal.", "Coordinates of k are in the reciprocal axes of the conventional cell."], "values": {"band_gap_eV": 1.28, "gap_type": "indirect, but nearly direct", "valence_top_at": "Γ", "conduction_bottom_at": "near k = (0, 0, 0.17)", "least_direct_gap_eV": 1.3, "least_direct_gap_at": "Γ", "band_gap_with_spin_orbit_eV": 1.2, "least_direct_gap_with_spin_orbit_eV": 1.22}, "structure": {"cell": {"a": 12.142, "b": 10.366, "c": 13.404}, "sites": [["Sr", "4c", 0.1618, 0.25, 0.1862], ["Sr", "8d", 0.0804, 0.0257, 0.763], ["Sr", "8d", 0.1688, 0.0212, 0.4648], ["Al", "4c", 0.3114, 0.25, 0.799], ["Al", "4c", 0.4216, 0.25, 0.5665], ["Sb", "4c", 0.1491, 0.25, 0.9359], ["Sb", "4c", 0.3549, 0.25, 0.3779], ["Sb", "4c", 0.4542, 0.25, 0.1213], ["Sb", "4c", 0.5018, 0.25, 0.9095], ["Sb", "8d", 0.1731, 0.5557, 0.1703]], "relaxed_in": "r²SCAN+rVV10", "starting_structure": "a calculated one from the Materials Project"}, "ground_state": {"method": "r²SCAN+rVV10", "program": "dft", "energy_above_hull_meV_per_atom": 0, "band_gap_eV": 1.07, "band_gap_with_spin_orbit_eV": 1.0, "magnetic_order": "none"}, "notes_on_the_results": {"notes": ["At their nearest, the two edges' k-points lie 0.08 Å⁻¹ apart."]}, "run_times": {"this_property": ["HSE06 single point with band energies, 2 runs (52 atoms, 4 k-points, bands at 2 k-points): 70 to 77 s each on 32 vCPUs (AMD EPYC).", "HSE06+SOC single point with band energies (52 atoms, 4 k-points, bands at 2 k-points): 9.8 min on 32 vCPUs (AMD EPYC).", "Together these used 6.6 vCPU-hours."]}}